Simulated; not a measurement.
{"material": "Fd-3m LuRh₂(110) on Pm-3m YZn(110)", "family": "joints between two conductors", "design": {"substrate": "YZn", "film": "LuRh2", "fit": 1}, "method": "One abrupt interface between two stoichiometric slabs in vacuum, at 0 K, with the film strained to the substrate. Indices are on the axes of each space group's standard setting. Each crystal was relaxed beforehand in r²SCAN+rVV10 in VASP. The learned potential PET-MAD ranked its faces and endings, and with D3 chose the arrangement, and but for magnetic metals and some other magnets set the film's thinning and inner displacements and each slab's far face, which DFT holds as they are. r²SCAN+rVV10 in our DFT code (PAW, 480 eV, dipole correction) relaxed up to 6 Å on each side of the interface, and the same atoms of each slab alone, for up to three pairs of endings. The values are those of the pair with the highest work of separation less the cost of its two cuts, which is the potential's less what the bare slabs gain in DFT.", "check_against_measurements": {"summary": "The works were compared with published values for 30 pairs. The 6 pairs of solid elements, whose values rest on estimated surface energies, were 0.27 J/m² off (root mean square), but the 24 of a metal on a carbide, nitride or boride, mostly measured as liquid drops and then raised by 28% (the median by which the solid metals' calculated surface energies exceed their liquids' measured surface tensions), were 1.3 J/m² too high on average, and their differences hardly beat predicting none (1.15 against 1.26 J/m²). The work functions of 41 faces, nearly all of elements, were 0.31 eV off, and 0.11 eV too low on average. Works between other compounds, and the distance, are unchecked. About a fifth of the library was added after this comparison: most of its magnets, ordered alloys and semimetals, every crystal of over 24 atoms, and those with Pr, Nd or a noble gas.", "properties": {"work of separation": {"bar": "missed, with an error in a change of 1.18 J/m², against a bar of 0.45 and 1.44 for predicting no change", "least_change_taken_as_resolved": "1.45 J/m²"}, "contact potential": {"bar": "missed, with an error in a change of 0.41 eV, against a bar of 0.30 and 0.82 for predicting no change", "least_change_taken_as_resolved": "0.45 eV"}}}, "known_limit": "Where our DFT code holds a lanthanide's 4f shell in the core, it uses pslibrary's PAW files with an added f projector. That projector was set by agreement with VASP, so a repeat in VASP isn't wholly independent.", "warnings": ["The 4f electrons of Lu are held in the core, as for a trivalent atom, by pslibrary's PAW files with an added f projector that was set by agreement with VASP.", "Nothing tests how far the two crystals would react in time, or whether this interface could be grown. Other faces, endings or oxygen contents can give very different values."], "substrate": {"formula": "YZn", "space_group": "Pm-3m", "lattice_lengths_A": [3.553, 3.553, 3.553], "face": "(110)", "cells_in_the_ending": 1, "outer_planes_before_relaxing": "YZn, YZn at 2.5 Å", "on_the_relaxed_bare_face": "each element's outermost atom lies at a depth of 0.0 Å for Y and 0.0 Å for Zn", "bare_work_function_eV": 3.78}, "film": {"formula": "LuRh2", "space_group": "Fd-3m", "lattice_lengths_A": [7.389, 7.389, 7.389], "face": "(110)", "cells_in_the_ending": 1, "outer_planes_before_relaxing": "Rh, Lu₂Rh₂ at 1.3 Å, Rh₂ at 2.6 Å (the cut goes through a plane of Rh₂, and leaves it partly filled, with Rh)", "on_the_relaxed_bare_face": "each element's outermost atom lies at a depth of 0.0 Å for Rh and 1.1 Å for Lu", "note": "The lattice lengths are the unstrained crystal's, and the bare levels the strained film's.", "bare_work_function_eV": 4.23}, "fit": "1 cell of LuRh₂(110) on 2 of YZn(110), with [1-10] along [1-10], in 35.7 Å² and 50 atoms; the film is strained by −3.8% and −3.8% in the plane and +3.9% along its normal", "values": {"work_of_separation_J_per_m2": 3.54, "shortest_distance_across_A": 2.42, "contact_potential_eV": 0.45}, "standard_errors": {"contact_potential_eV": 0.09, "shortest_distance_across_A": 0.03}, "definitions": {"work_of_separation_J_per_m2": "The energy to part the interface into two relaxed slabs, with the film still strained.", "shortest_distance_across_A": "The shortest distance between an atom of the substrate and one of the film.", "contact_potential_eV": "The film's work function less the substrate's, on the bare faces that join.", "standard_errors": "Rough allowances for tied endings, a field in a slab, charge in r²SCAN's bands or a semimetal's gap on the k-mesh. They aren't statistical, and leave out the method's own error."}, "search": ["the learned potential PET-MAD, with D3's dispersion, relaxed 30 placings of 3 pairs of endings, and has a work of separation of 3.77 J/m² for this one", "YZn ends, before relaxing and in one cell of its face, in YZn, YZn at 2.5 Å", "LuRh₂ ends, before relaxing and in one cell of its face, in Rh, Lu₂Rh₂ at 1.3 Å, Rh₂ at 2.6 Å (the cut goes through a plane of Rh₂, and leaves it partly filled, with Rh)"], "other_endings": ["in the same DFT with LuRh₂ ending in Rh₂, Lu₂Rh₂ at 1.3 Å, Rh₂ at 2.6 Å, which ranks 0.06 J/m² behind: contact potential +0.62 eV and work of separation 3.54 J/m², with a bare work function of 4.40 eV for LuRh₂ and Rh–Zn nearest across (its joined cell's furthest atom, of Rh, moved 0.76 Å)", "in the same DFT with LuRh₂ ending in Lu₂Rh₂, Rh₂ at 1.3 Å, Lu₂Rh₂ at 2.6 Å, which ranks 0.64 J/m² behind: contact potential +0.21 eV and work of separation 2.98 J/m², with a bare work function of 4.00 eV for LuRh₂ and Rh–Zn nearest across (its joined cell's furthest atom, of Zn, moved 0.48 Å)", "another pair of endings ties with the first, in this ranking or in the potential's alone, so its values could have come first"], "bonding": "shortest distance across 2.42 Å (Rh–Zn, the film's atom first); contacts within 1.17 times their covalent radii and 0.7 Å of both atoms' shortest: Rh–Zn 11.2 per nm² at 2.42–2.72 Å, Rh–Y 19.6 per nm² at 2.96–3.64 Å, Lu–Zn 2.8 per nm² at 3.10 Å, Lu–Y 8.4 per nm² at 3.15–3.50 Å", "structure": {"cell_A": [[0.0, 5.025, 0.0], [-7.106, 0.0, 0.0], [0.0, 0.0, 38.4]], "symbols": "Y Zn Y Zn Y Zn Y Zn Y Zn Y Zn Y Zn Y Zn Y Zn Y Zn Rh Lu Lu Rh Rh Rh Rh Lu Lu Rh Rh Rh Rh Lu Lu Rh Rh Rh Rh Lu Lu Rh Rh Rh Rh Lu Lu Rh Rh Rh", "substrate_atoms": 20, "positions_from_the_learned_potential_A": [[-3.56, 5.02, 6.9], [-1.78, 2.51, 6.95], [-3.55, 2.51, 9.4], [-1.77, 5.02, 9.35], [-3.55, 0.0, 11.89], [-1.78, 2.51, 11.89], [-3.46, 2.52, 14.34], [-1.84, 0.01, 14.39], [-3.7, 0.01, 17.25], [-2.06, 2.53, 16.98], [-0.0, 5.02, 6.9], [-5.33, 2.51, 6.95], [-7.1, 2.51, 9.4], [-5.33, 5.02, 9.35], [0.0, 0.0, 11.89], [-5.33, 2.51, 11.89], [-7.09, 2.52, 14.4], [-5.26, 0.01, 14.49], [-0.24, 0.01, 16.86], [-5.13, 2.53, 16.57], [-6.9, 2.52, 31.5], [-4.47, 2.52, 30.34], [-6.5, 0.01, 30.41], [-1.91, 1.26, 30.32], [-1.92, 3.78, 30.33], [-3.72, 0.01, 29.06], [-0.22, 2.53, 28.93], [-1.04, 0.01, 27.67], [-2.85, 2.52, 27.64], [-5.49, 3.78, 27.69], [-5.5, 1.26, 27.69], [-0.14, 2.53, 26.28], [-3.72, 0.02, 26.33], [-4.58, 2.53, 24.96], [-6.41, 0.02, 24.96], [-1.94, 1.27, 24.96], [-1.94, 3.78, 24.96], [-3.74, 0.01, 23.6], [-0.14, 2.53, 23.6], [-1.08, 0.0, 22.34], [-2.85, 2.51, 22.31], [-5.46, 3.75, 22.19], [-5.51, 1.25, 22.21], [-0.33, 2.52, 20.93], [-3.59, 0.02, 20.8], [-4.38, 2.52, 19.61], [-6.4, 0.01, 19.85], [-1.88, 1.25, 19.23], [-1.89, 3.8, 19.24], [-6.82, 2.53, 18.26]], "relaxed_positions_A": [[-3.56, 5.02, 6.9], [-1.78, 2.51, 6.95], [-3.55, 2.51, 9.4], [-1.77, 5.02, 9.35], [-3.55, 0.0, 11.89], [-1.78, 2.51, 11.89], [-3.46, 2.51, 14.37], [-1.85, 0.0, 14.42], [-3.73, 0.01, 17.27], [-2.08, 2.52, 17.03], [-0.0, 5.02, 6.9], [-5.33, 2.51, 6.95], [-7.1, 2.51, 9.4], [-5.33, 5.02, 9.35], [0.0, 0.0, 11.89], [-5.33, 2.51, 11.89], [-7.09, 2.52, 14.44], [-5.27, 0.0, 14.55], [-0.25, 0.01, 16.9], [-5.15, 2.52, 16.63], [-6.86, 2.51, 31.56], [-4.43, 2.51, 30.39], [-6.46, -0.0, 30.47], [-1.87, 1.25, 30.38], [-1.88, 3.77, 30.39], [-3.68, 0.0, 29.12], [-0.18, 2.52, 28.99], [-1.0, 0.0, 27.72], [-2.81, 2.51, 27.7], [-5.45, 3.77, 27.74], [-5.46, 1.25, 27.74], [-0.1, 2.52, 26.34], [-3.68, 0.01, 26.39], [-4.54, 2.52, 25.02], [-6.37, 0.0, 25.02], [-1.9, 1.26, 25.02], [-1.9, 3.77, 25.02], [-3.71, 0.01, 23.67], [-0.09, 2.52, 23.68], [-1.03, 0.01, 22.39], [-2.82, 2.52, 22.34], [-5.46, 3.78, 22.26], [-5.45, 1.27, 22.26], [-0.26, 2.52, 21.0], [-3.53, 0.01, 20.9], [-4.36, 2.52, 19.63], [-6.37, 0.01, 19.9], [-1.86, 1.24, 19.3], [-1.86, 3.8, 19.3], [-6.83, 2.52, 18.38]], "largest_force_eV_per_A": 0.026}, "run_times": ["structure search with the learned potential PET-MAD and D3 (50 atoms): 127 s on 16 vCPUs (AMD EPYC).", "r²SCAN+rVV10 relaxation of a slab in our DFT code, 6 runs (30 to 50 atoms): 69 to 341 s each on 16 vCPUs (AMD EPYC, Intel Xeon).", "r²SCAN+rVV10 single point of a slab in our DFT code, 6 runs (30 to 50 atoms): 63 to 958 s each on 16 vCPUs (AMD EPYC, Intel Xeon).", "r²SCAN+rVV10 relaxation of a slab in our DFT code (20 atoms): 36 s on 16 vCPUs (Intel Xeon).", "r²SCAN+rVV10 single point of a slab in our DFT code (20 atoms): 34 s on 16 vCPUs (Intel Xeon)."]}